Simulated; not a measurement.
{"formula": "Ca2Ni5Zn5", "space_group": "Pmmm", "property": "orbital make-up of the electronic states", "method": {"name": "r²SCAN, with Löwdin's projections of the states", "program": "our DFT code", "known_error": "In our tests on 61 crystals, our DFT code and VASP agreed within 0.05 eV on a centre and 1 point on a share nine times in ten, but another choice of orbitals often changes a share by 10 to 60% of itself, and typically moves a centre by 0.1 eV, or by 0.3 for an early metal's d and 0.7 for a metal's p."}, "notes": ["Our DFT code projects the states on free atoms' orbitals, made orthogonal by Löwdin's method, and our own script averages over energy, so counts and shares are approximate.", "A shell's centre is the mean energy of the middle 80% of its filled states, over all its element's atoms, and its marks are the means around their 10% and 90% points. Its count includes its share of the bonds, so a formally empty shell has one too.", "In our tests against measurement (in arXiv:1505.05245 and arXiv:2007.11150), r²SCAN put the d states of Zn and Cd 1.6 to 3.2 eV too high.", "Energies are from the Fermi level, and states are counted down to −12 eV, or −17 for Zn 3d. A shell may have gaps between its marks, so its centre is a mean and needn't be a level. Weight in a distant band can pull a mark far out, and the centre too.", "Densities of states are of both spins, and are converged to about 5%, except beside narrow peaks and in dips. Those at the Fermi level are averaged over about 0.1 eV, so beside a steep edge they take in its tail.", "The empty d shell of Ca is projected on for the shares, and not for the counts.", "The d shell of Ca is wide enough to take in part of the neighbours' states, so its weight at the Fermi level can be too high."], "caution": "Some of these results are doubtful; see the notes after them.", "structure": {"cell": {"a": 3.914, "b": 5.136, "c": 8.893}, "sites": [["Ca", "1a", 0, 0, 0], ["Ca", "1g", 0, 0.5, 0.5], ["Ni", "1d", 0.5, 0, 0.5], ["Ni", "4v", 0.5, 0.2478, 0.2525], ["Zn", "1f", 0.5, 0.5, 0], ["Zn", "2q", 0, 0, 0.3329], ["Zn", "2r", 0, 0.5, 0.1792]], "relaxed_in": "r²SCAN", "starting_structure": "a calculated one from the Alexandria database"}, "values": {"filled_shells": {"Ni 3d": {"electrons_per_atom": 9.1, "centre_eV": -1.63, "lower_mark_eV": -2.9, "upper_mark_eV": -0.7}, "Zn 3d": {"electrons_per_atom": 10.0, "centre_eV": -7.48, "lower_mark_eV": -8.0, "upper_mark_eV": -7.1}}, "states_at_the_fermi_level_per_eV_per_atom": 0.45, "mean_states_per_eV_per_atom_in_ranges_from_the_fermi_level": {"−1.5 to 0 eV": 1.32, "−0.3 to 0 eV": 0.5, "0 to 0.3 eV": 0.46, "0 to 1.5 eV": 0.46}, "shares_at_the_fermi_level_percent": {"Ni 3d": 47, "Ca 3d": 11, "Zn 3d": 1, "the rest": 41}, "states_at_the_fermi_level_per_eV_per_atom_of_its_element": {"Ca 3d": 0.29, "Ni 3d": 0.51, "Zn 3d": 0.011}}, "ground_state": {"method": "r²SCAN", "program": "our DFT code", "energy_above_hull_meV_per_atom": 18, "magnetic_order": "none"}, "notes_on_the_results": {"notes": ["Within 1.5 eV of the Fermi level the density of states, per eV and atom and averaged over about 0.1 eV, is highest (2.48) at the lower end of that range. Within 1.5 eV of the Fermi level it is lowest (0.40) at the upper end of that range.", "The rest of the states lies in shells that aren't named, such as most elements' outer s, or in no orbital, as between the atoms. At the Fermi level it is so large that the named shells are a poor description. Most metals' empty p shells aren't projected on, so their neighbours' counts and shares take in part of that weight."]}, "run_times": {"this_property": ["Our DFT code, r²SCAN single point with density of states, 2 runs (12 atoms, 252 k-points, 1,768-point k-mesh for the density of states): 34 to 37 s each on 16 vCPUs (AMD EPYC).", "Of these, the runs added for the analysis of the shells (methods run: r²SCAN) used 9.9 vCPU-minutes.", "Of these, the runs added for the analysis of the Fermi level (methods run: r²SCAN) used 9.1 vCPU-minutes.", "A calculation may also rest on runs that weren't added for it."]}}